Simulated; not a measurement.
{"formula": "SrMn2Sb2", "space_group": "P-3m1", "property": "magnetic ordering temperature, exchange couplings and magnons", "method": {"name": "r²SCAN linear response, with a classical Monte Carlo", "program": "The DFT code and UppASD 6.0.2"}, "notes": ["These values belong to the calculated collinear order, which may well not be the real one, and another order would have others.", "The spins are turned slightly, with all the electrons free to relax, and the energy is mapped on E = −Σ J e·e over pairs of unit vectors, so a positive J favours parallel spins.", "The model leaves out anisotropy, which can hold a collinear order against a small gain.", "The Curie–Weiss temperature is much rougher than an ordering temperature, and can have the wrong sign where couplings compete.", "A coupling's neighbours are the number of such pairs that an atom of its first site has, on average.", "With the same couplings, quantum spins S would have mean-field and Curie–Weiss temperatures (S + 1)/S times as large as these classical ones.", "The values leave out spin–orbit coupling.", "The remaining notes are on the crystal's structure and ground state.", "Without a U, the gap in r²SCAN+rVV10 of a compound with moments on an open d shell can be several times too narrow.", "With spin–orbit coupling a gap in r²SCAN+rVV10 is usually too narrow, so it needn't be nearer the real one than the gap without.", "r²SCAN+rVV10 can choose the wrong magnetic order, or give one to a crystal that really has none."], "caution": "Some of these results are doubtful; see the notes after them.", "values": {"neel_temperature_K": null, "mean_field_temperature_K": null, "curie_weiss_temperature_K": -1170, "model_keeps_the_order": false, "magnon_bandwidth_meV": null, "mean_spins_with_what_they_induce_μB": {"Mn": 4.74}, "chief_couplings": [{"pair": "Mn–Mn", "distance_Å": 3.19, "neighbours": 3, "spins": "opposed", "J_meV": -59.5}, {"pair": "Mn–Mn", "distance_Å": 4.56, "neighbours": 6, "spins": "parallel", "J_meV": -15.7}, {"pair": "Mn–Mn", "distance_Å": 5.57, "neighbours": 3, "spins": "opposed", "J_meV": -3.4}, {"pair": "Mn–Mn", "distance_Å": 7.91, "neighbours": 3, "spins": "opposed", "J_meV": -2.3}, {"pair": "Mn–Mn", "distance_Å": 7.91, "neighbours": 6, "spins": "parallel", "J_meV": 0.1}]}, "structure": {"cell": {"a": 4.563, "c": 7.708}, "sites": [["Sr", "1a", 0, 0, 0], ["Mn", "2d", "1/3", "2/3", 0.3828], ["Sb", "2d", "1/3", "2/3", 0.7342]], "relaxed_in": "r²SCAN+rVV10", "starting_structure": "a calculated one from the Materials Project"}, "measured": ["The measured magnetic order is antiferromagnetic, from magnetic susceptibility and heat capacity, on a single crystal, at low temperature (Sangeetha et al., arXiv:1710.05976, 2017).", "The measured Néel temperature is 110 K, from magnetic susceptibility and heat capacity, on a single crystal (Sangeetha et al., arXiv:1710.05976, 2017).", "A real order can be non-collinear, or repeat over a longer distance than any of the few arrangements that are calculated."], "ground_state": {"method": "r²SCAN+rVV10", "program": "dft", "energy_above_hull_meV_per_atom": 0, "magnetic_order": "antiferromagnetic"}, "notes_on_the_results": {"notes": ["In this calculation it is an insulator, with a gap of 0.45 eV. That is judged on a k-mesh, between whose points so narrow a gap may close.", "All of one atom's couplings add up to: Mn +104 meV. In such a sum each counts as positive where it favours this order. The model fades them out between 7 and 14 Å, and each sum is of the faded ones, though the chief couplings are given whole. In the model, parallel spins lie 203 meV per spin above this order, with the structure held.", "Cooled in UppASD, the model ends in a spiral or canted state, 0.64 meV per spin below this order. That gain is 1.2% of the cooled state's energy. In that state the Mn–Mn pairs at 3.19 Å that are opposed in this order have a mean cosine of −0.85, and the Mn–Mn pairs at 4.56 Å that are parallel in this order have a mean cosine of +0.57.", "In a classical Monte Carlo (UppASD) the cooled state orders at 42 K, against 407 K in mean field. Since that state isn't the collinear order that was calculated, neither of its temperatures is given as a value. Couplings from small turns may not hold so far from the calculated order, so they suggest only that turning some spins would lower it.", "The response is on a k-mesh of 243 points, with a smearing of 0.05 eV.", "For Cr, Mn, Fe and Ni, r²SCAN's couplings are usually too strong (judging by Alaei et al., arXiv:2504.15764). Classical spins order too low, which partly hides that in the temperature."]}, "run_times": {"this_property": ["r²SCAN single point (5 atoms, 144 k-points, spin-polarised, light settings): 8 s on 4 vCPUs (AMD EPYC).", "r²SCAN single point with exchange couplings (5 atoms, 243 k-points, spin-polarised): 4.8 min on 4 vCPUs (Intel Xeon).", "UppASD, classical Heisenberg Monte Carlo temperature scan with the model's ground state (2 spins and 152 couplings per cell, supercells of some thousands of spins): 4.5 min on 2 vCPUs (AMD EPYC).", "UppASD, classical Heisenberg Monte Carlo temperature scan with the model's ground state, repeated with runs 16 times as long (2 spins and 152 couplings per cell, supercells of some thousands of spins): 24 min on 4 vCPUs (AMD EPYC).", "Together these used 2.1 vCPU-hours."]}}